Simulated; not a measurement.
{"title": "On ScF₃(100) at its fivefold site, one Sc atom takes 1 CH₃COO in exchange for the surface's halide", "sort": "ligand exchange", "process": "A model of a step in thermal atomic layer etching. Materials and reagents are varied systematically, so this pair needn't be a known or workable etch.", "surface": "ScF₃(100) at its fivefold site. The reacting atom is one of the top Sc atoms, chosen for its low coordination. It starts with 5 F as neighbours, of which no F is terminal.", "notation": "Each energy is that of its equation's right side less the left, so it's negative where energy is released. What isn't in square brackets is a gas.", "series": [{"series": "On fluorides and fluorinated surfaces, a metal atom takes 1 CH₃COO in exchange for the surface's halide", "what_changes": "the surface", "here": "ScF₃(100) at its fivefold site"}, {"series": "On ScF₃(100) at its fivefold site, one Sc atom takes 1 of an anionic ligand in exchange for the surface's halide", "what_changes": "the ligand", "here": "CH₃COO"}, {"series": "On ScF₃(100) at its fivefold site, one Sc atom takes one CH₃COO after another", "what_changes": "their number", "here": 1}], "method": {"slab": "The slab was cut from the crystal, at r²SCAN+rVV10's lattice, as a stoichiometric and nonpolar one whose ending the learned potential PET-MAD chose. Both its sides were relaxed in r²SCAN+rVV10 before its lowest atoms were held. For this record DFT relaxed all but the 35 held atoms of the slab's 120 (Sc₃₀F₉₀), in a periodic cell of 12.72 by 12.72 Å at 90° (1.62 nm²) that is 32.5 Å high.", "dft": "Plane-wave PAW DFT in our DFT code, with a cutoff of 570 eV (around which the plane waves fade out), the Γ point alone, Gaussian smearing of 0.02 eV and a dipole correction. Each gas is one molecule in a box, at the same cutoff. Structures were converged on r²SCAN+rVV10's own forces, to 0.03 eV/Å unless a doubt says otherwise, by our optimiser, in which a learned potential only chooses the next point. Each energy is then a single point with a search for lower electronic states, magnetic ones included. The values in HSE06-D3(BJ), rev-vdW-DF2, RPBE and ωB97M-V are such single points on r²SCAN+rVV10's structures, and not those methods' own minima or saddles. RPBE has no dispersion term, so can put a state that dispersion binds, as it does a large adsorbed molecule, far too high.", "search": "Each changed surface was searched with the potential PET-MAD-S 1.6, learned from r²SCAN without spin, with D3(BJ) added, in 144 to 528 relaxations from random starts, short hot dynamics, ligands placed anew and hops of anions. Only forms in which every ligand is whole and bonded to the reacting atom, and no other metal atom has moved by over 1.6 Å, were counted. Those counts include a deeper search, from new starts and with more moves of anions, for the surface without its Sc atom and 3 F. The vacancy was also searched without the limit on moves. More starts were then made from these states' forms and their relatives' (with other ligands, or more or fewer, on this slab or a like one), and most were first relaxed and ranked with a second learned potential. Such a start led DFT to the given form of [the surface without its Sc atom and 3 F] and [the surface without its Sc atom and 3 F, with its other metal atoms free to change sites]. This record's counts and times leave out that ranking, and the starts that weren't kept. Molecules' shapes and spins were searched with the learned potential OrbMol-v2. DFT relaxed the lowest one or few of each, and its own lowest is given. A lower form may exist.", "crystal": "The bulk crystal is ScF₃ in the space group Pm-3m, relaxed in r²SCAN+rVV10, with a 5×5×5 mesh of k-points."}, "known_errors": ["This sort missed our check against the temperatures at which chlorosilanes and TiCl₄ begin to etch fluoride powders, which tests only an order. Over 17 cases, the energy of an atom's whole removal from one flat face in r²SCAN+rVV10 put 28 of 38 like pairs (74%) in the measured order, where the mark was 75% and chance gives 50%. Those cases rest on seven slabs, and no other ligand or sort of surface was tested.", "A search with twice the effort and another seed led DFT to a form of one of the changed surfaces over 0.1 eV lower in 11 of 46 repeated cases (by up to 1.33 eV). Those repeats were made without any deeper search. On halides, slabs with 1.5 to 2.1 times the atoms changed 12 cases' energies by 0.076 eV on average (2.1% of their mean size), and by at most 0.22. VASP, on the same structures and where it found the same total moments, changed 26 cases' energies by 0.035 eV on average (1.3% of their mean size), and by at most 0.18. A finer k-mesh changed 24 cases' energies by 0.007 eV on average (0.2% of their mean size), and by at most 0.08.", "With two or more ligands on the atom, one search alone can miss a far lower form. ", "Molecules and crystals passed our check of the changes between like cases, against measured or tabulated enthalpies, which include the vibrations that these energies lack. r²SCAN+rVV10's mean errors, with their shares of the enthalpies' mean size, were 0.17 eV (5%) for 19 sublimations of halides, 0.10 eV (9%) for 13 gaseous dimers and adducts, 0.31 eV (33%) for 9 gas reactions that each exchange two to four F for Cl (half of it from InF₃ alone) and 0.33 eV (35%) for 4 reactions that form gaseous acetylacetonates. In the first two groups its values mostly lie above the enthalpies. On r²SCAN+rVV10's structures the four shares were 4, 8, 50 and 52% in HSE06-D3(BJ); 11, 10, 39 and 46% in rev-vdW-DF2; 43, 42, 41 and 53% in RPBE; 4, 5, 35 and 24% in ωB97M-V.", "Energies are electronic ones, extrapolated to no smearing, with no zero-point, thermal or entropy terms and no spin–orbit coupling. They hold for this slab and coverage, and the slab's size wasn't varied for this case.", "These are differences between minima. No barrier was calculated, nor any decomposition of the ligands, and each gas is the one written molecule, though some would condense or form larger ones."], "doubts": ["Some of these results are doubtful; see the notes after them."], "values": [{"quantity": "energy to take up the last ligand from its acid", "definition": "[the starting surface] + CH₃COOH → [the surface with 1 CH₃COO on its Sc atom and 1 F fewer] + HF", "eV": {"r²SCAN+rVV10": -0.83, "HSE06-D3(BJ)": -0.83, "rev-vdW-DF2": -0.7, "RPBE": -0.24, "ωB97M-V": -0.9}, "agreement": "The 4 methods with dispersion agree on the sign, and span 0.20 eV, or 24% of r²SCAN+rVV10's value. RPBE, without dispersion, has the same sign as r²SCAN+rVV10."}, {"quantity": "energy for the atom to leave with its ligands", "definition": "[the surface with 1 CH₃COO on its Sc atom and 1 F fewer] → [the surface without its Sc atom and 3 F] + ScF₂(CH₃COO)", "eV": {"r²SCAN+rVV10": 5.4, "HSE06-D3(BJ)": 5.88, "rev-vdW-DF2": 5.07, "RPBE": 4.53, "ωB97M-V": 5.53}, "agreement": "The 4 methods with dispersion agree on the sign, and span 0.81 eV, or 15% of r²SCAN+rVV10's value. RPBE, without dispersion, has the same sign as r²SCAN+rVV10."}, {"quantity": "energy for the atom to leave as its plain halide", "definition": "[the starting surface] → [the surface without its Sc atom and 3 F] + ScF₃", "eV": {"r²SCAN+rVV10": 5.04, "HSE06-D3(BJ)": 5.53, "rev-vdW-DF2": 4.78, "RPBE": 4.57, "ωB97M-V": 5.09}, "agreement": "The 4 methods with dispersion agree on the sign, and span 0.75 eV, or 15% of r²SCAN+rVV10's value. RPBE, without dispersion, has the same sign as r²SCAN+rVV10."}, {"quantity": "energy of the whole removal from this site", "definition": "[the starting surface] + CH₃COOH → [the surface without its Sc atom and 3 F] + ScF₂(CH₃COO) + HF", "eV": {"r²SCAN+rVV10": 4.56, "HSE06-D3(BJ)": 5.05, "rev-vdW-DF2": 4.37, "RPBE": 4.28, "ωB97M-V": 4.62}, "agreement": "The 4 methods with dispersion agree on the sign, and span 0.68 eV, or 15% of r²SCAN+rVV10's value. RPBE, without dispersion, has the same sign as r²SCAN+rVV10."}, {"quantity": "energy of the vacancy's healing", "definition": "[the surface without its Sc atom and 3 F] → [the surface without its Sc atom and 3 F, with its other metal atoms free to change sites]", "eV": {"r²SCAN+rVV10": -0.47, "HSE06-D3(BJ)": -0.46, "rev-vdW-DF2": -0.44, "ωB97M-V": -0.5}}, {"quantity": "energy of the whole removal from the bulk crystal", "definition": "[one Sc atom's share of the bulk crystal] + CH₃COOH → ScF₂(CH₃COO) + HF", "eV": {"r²SCAN+rVV10": 3.29, "HSE06-D3(BJ)": 3.22, "rev-vdW-DF2": 2.86, "RPBE": 2.19, "ωB97M-V": 3.32}, "agreement": "The 4 methods with dispersion agree on the sign, and span 0.46 eV, or 14% of r²SCAN+rVV10's value. RPBE, without dispersion, has the same sign as r²SCAN+rVV10."}], "notes": ["The energies of leaving and removal are to the vacancy at the atom's own site. Adding the energy of healing gives them once its neighbours have moved. The healed form includes a wider rearrangement of the slab."], "states": {"about": "All of these are r²SCAN+rVV10's, unless a key names another method. An atom's number is its place in the cell, and a bonded neighbour is any atom within about 1.3 times the sum of the covalent radii. A slab's gap and edges are those of the whole thin slab at its k-points, surface states and underside included, so they aren't the material's own. Where a molecule has no bound empty level, its LUMO is a state of its box. The dipole is the whole cell's, and is positive where its positive end is on top. Numbers differ from state to state. Positions are those of the reacting atom, its ligands and their bonded neighbours, or of the atoms around a vacancy, with the vacuum along +z.", "each": [{"state": "the starting surface", "formula": "Sc₃₀F₉₀", "bonded_neighbours_Å": {"Sc23": "F70 1.92, F97 1.98, F98 1.99, F99 1.99, F92 1.99"}, "bonds_that_tie_it_to_the_surface_Å": {"Sc23": [1.92, 1.98, 1.99, 1.99, 1.99]}, "bader_charges_e": {"Sc23": 2.27}, "gap_eV": {"r²SCAN+rVV10": 5.96, "HSE06-D3(BJ)": 7.66}, "band_edges_from_the_vacuum_eV": {"r²SCAN+rVV10": {"highest_filled": -10.08, "lowest_empty": -4.12}, "HSE06-D3(BJ)": {"highest_filled": -11.18, "lowest_empty": -3.52}}, "dipole_e_Å": 0.01, "positions_Å": "Sc23 8.91 1.27 15.91; F70 8.82 1.41 13.99; F92 10.78 0.63 16.08; F97 9.55 3.12 16.28; F98 7.06 1.87 16.30; F99 8.31 -0.61 16.11"}, {"state": "the surface with 1 CH₃COO on its Sc atom and 1 F fewer", "formula": "Sc₃₀C₂H₃O₂F₈₉", "other_starts_relaxed_by_dft_lie_higher_by_eV": [0.04, 0.14], "bonded_neighbours_Å": {"Sc23": "F70 2.01, F97 2.01, F99 2.02, F98 2.03, F92 2.07, O123 2.06"}, "bonds_that_tie_it_to_the_surface_Å": {"Sc23": [2.01, 2.01, 2.02, 2.03, 2.07]}, "ligands'_bonds_to_metal_atoms_Å": ["CH₃COO: O120–Sc30 2.03, O123–Sc23 2.06"], "rise_from_its_starting_place_Å": 0.06, "bader_charges_e": {"Sc23": 2.27, "O120": -1.27, "O123": -1.28, "sum over the ligands": -0.67}, "gap_eV": {"r²SCAN+rVV10": 4.93, "HSE06-D3(BJ)": 6.5}, "band_edges_from_the_vacuum_eV": {"r²SCAN+rVV10": {"highest_filled": -8.31, "lowest_empty": -3.38}, "HSE06-D3(BJ)": {"highest_filled": -9.26, "lowest_empty": -2.76}}, "dipole_e_Å": 0.67, "positions_Å": "Sc23 8.97 1.23 15.97; Sc30 12.64 0.01 16.19; F70 8.73 1.45 13.98; F92 10.88 0.60 15.45; F97 9.59 3.13 16.12; F98 7.07 1.86 16.28; F99 8.27 -0.67 15.82; O120 11.76 0.16 18.01; C121 10.58 0.28 18.50; C122 10.31 -0.24 19.87; O123 9.63 0.81 17.87; H124 9.81 0.53 20.46; H125 11.22 -0.58 20.36; H126 9.60 -1.07 19.77"}, {"state": "CH₃COOH", "formula": "C₂H₄O₂", "bonded_neighbours_Å": {"H1": "O2 0.97"}, "bader_charges_e": {"H1": 0.59, "O5": -1.23}}, {"state": "HF", "formula": "HF", "bonded_neighbours_Å": {"H1": "F2 0.92"}, "bader_charges_e": {"H1": 0.72, "F2": -0.72}}, {"state": "the surface without its Sc atom and 3 F", "formula": "Sc₂₉F₈₇", "other_starts_relaxed_by_dft_lie_higher_by_eV": [0.4, 0.5, 0.62, 0.79], "bonded_neighbours_Å": {"Sc13": "F39 1.91, F69 2.00, F68 2.00, F70 2.00, F61 2.01", "Sc25": "F100 1.99, F109 2.03, F77 2.04, F90 2.04, F99 2.08, F101 2.21", "Sc23": "F97 2.00, F108 2.01, F95 2.02, F71 2.03, F92 2.11, F96 2.16", "Sc24": "F74 1.98, F98 2.00, F94 2.00, F108 2.13, F97 2.13, F99 2.14", "Sc28": "F86 2.00, F105 2.01, F106 2.03, F89 2.04, F109 2.11, F100 2.14", "F95": "Sc23 2.02, Sc22 2.11", "F90": "Sc25 2.04, Sc29 2.09"}, "gap_eV": {"r²SCAN+rVV10": 5.6, "HSE06-D3(BJ)": 7.32}, "dipole_e_Å": 0.18, "positions_Å": "Sc13 8.92 1.25 11.89; Sc23 7.74 -3.77 15.88; Sc24 6.18 -6.68 15.83; Sc25 3.96 2.60 15.89; Sc28 1.01 4.07 15.81; F90 2.55 1.25 15.30; F95 9.05 -5.18 15.27"}, {"state": "ScF₂(CH₃COO)", "formula": "ScC₂H₃O₂F₂", "bonded_neighbours_Å": {"Sc1": "F3 1.84, F2 1.84, O7 2.10, O4 2.10, C5 2.43"}, "bader_charges_e": {"Sc1": 2.13, "F2": -0.72, "F3": -0.72, "O4": -1.25, "O7": -1.25}, "homo_lumo_gap_eV": {"r²SCAN+rVV10": 6.06, "HSE06-D3(BJ)": 7.44}, "positions_Å": "Sc1 9.14 7.97 9.23; F2 10.92 8.20 9.63; F3 8.34 6.42 9.81; O4 8.51 8.69 7.36; C5 7.89 9.64 7.97; C6 7.10 10.64 7.20; O7 7.95 9.69 9.24; H8 7.50 10.75 6.19; H9 6.08 10.27 7.12; H10 7.07 11.59 7.73"}, {"state": "ScF₃", "formula": "ScF₃", "bonded_neighbours_Å": {"Sc1": "F3 1.84, F4 1.84, F2 1.84"}, "bader_charges_e": {"Sc1": 2.16, "F4": -0.72}}, {"state": "the surface without its Sc atom and 3 F, with its other metal atoms free to change sites", "formula": "Sc₂₉F₈₇", "other_starts_relaxed_by_dft_lie_higher_by_eV": [0.77, 0.79, 0.99, 1.0, 1.0, 1.1, 1.26], "bonded_neighbours_Å": {"Sc29": "F69 1.92, F96 1.96, F97 2.02, F91 2.02, F95 2.12", "F95": "Sc22 2.11, Sc29 2.12", "F69": "Sc29 1.92, Sc13 2.10", "F97": "Sc29 2.02, Sc23 2.17", "F96": "Sc29 1.96, Sc25 2.12", "F91": "Sc29 2.02, Sc26 2.12", "Sc26": "F81 1.95, F103 2.03, F104 2.04, F98 2.08, F109 2.09, F91 2.12", "Sc21": "F63 1.96, F105 2.04, F93 2.07, F107 2.10, F108 2.10, F92 2.10"}, "gap_eV": {"r²SCAN+rVV10": 5.53, "HSE06-D3(BJ)": 7.13}, "dipole_e_Å": 1.14}]}, "notes_on_the_results": {"doubts": ["In the surface without its Sc atom and 3 F, 3 atoms that lay over 6 Å from the site have moved by over 0.9 Å, so its energy includes a wider rearrangement, and may depend on the cell.", "Against the bulk crystal the vacancy costs 1.28 eV in r²SCAN+rVV10 but 1.83 in HSE06-D3(BJ), so its form may be peculiar to the former."]}, "run_times": ["r²SCAN+rVV10 relaxation in our DFT code, with the learned potential PET-MAD choosing the steps, 18 runs (116 to 126 atoms): 44 to 430 s each on 16 vCPUs (AMD EPYC, AMD EPYC 9755, Intel Xeon).", "r²SCAN+rVV10 single point in our DFT code, with a search for lower electronic states, 18 runs (116 to 126 atoms): 87 to 448 s each on 16 vCPUs (AMD EPYC, AMD EPYC 9755, Intel Xeon).", "search for low forms with the learned potential PET-MAD and D3(BJ), 3 runs (116 to 126 atoms): 1,313 to 2,608 s each on 16 vCPUs (AMD EPYC, Intel Xeon).", "search for low forms with the learned potential PET-MAD and D3(BJ), 3 runs (116 to 120 atoms): 1,536 to 3,007 s each on 32 vCPUs (AMD EPYC).", "rev-vdW-DF2 single point in our DFT code, with a search for lower electronic states, 4 runs (116 to 126 atoms): 55 to 125 s each on 16 vCPUs (AMD EPYC, AMD EPYC 9755).", "RPBE single point in our DFT code, with a search for lower electronic states, 4 runs (116 to 126 atoms): 38 to 107 s each on 16 vCPUs (AMD EPYC, AMD EPYC 9755).", "HSE06-D3(BJ) single point in our DFT code, with a search for lower electronic states, 3 runs (116 to 120 atoms): 18 to 24 s each on one H100.", "ωB97M-V single point in our DFT code, with a search for lower electronic states (120 atoms): 54 s on one H200.", "HSE06-D3(BJ) single point in our DFT code, with a search for lower electronic states (126 atoms): 758 s on 16 vCPUs (AMD EPYC 9755).", "a run of our DFT code that needed more memory (126 atoms): 1,243 s on 16 vCPUs (AMD EPYC 9755).", "ωB97M-V single point in our DFT code, with a search for lower electronic states (126 atoms): 1,179 s on 32 vCPUs (AMD EPYC).", "search for a molecule's low forms with the learned potential OrbMol-v2, 4 runs (2 to 10 atoms): 13 to 21 s each on 8 vCPUs (AMD EPYC, Intel Xeon).", "r²SCAN+rVV10 relaxation of a molecule in our DFT code, with the learned potential OrbMol-v2 choosing the steps, 4 runs (2 to 10 atoms): 12 to 32 s each on 16 vCPUs (AMD EPYC, Intel Xeon).", "r²SCAN+rVV10 single point of a molecule in our DFT code, with a search for lower electronic states, 4 runs (2 to 10 atoms): 32 to 74 s each on 8 vCPUs (AMD EPYC).", "rev-vdW-DF2 single point of a molecule in our DFT code, with a search for lower electronic states, 4 runs (2 to 10 atoms): 18 to 52 s each on 8 vCPUs (AMD EPYC).", "RPBE single point of a molecule in our DFT code, with a search for lower electronic states, 4 runs (2 to 10 atoms): 9 to 33 s each on 8 vCPUs (AMD EPYC).", "HSE06-D3(BJ) single point of a molecule in our DFT code, with a search for lower electronic states, 3 runs (2 to 8 atoms): 19 to 28 s each on 8 vCPUs (AMD EPYC).", "ωB97M-V single point of a molecule in our DFT code, with a search for lower electronic states, 3 runs (2 to 8 atoms): 60 to 117 s each on 8 vCPUs (AMD EPYC).", "ωB97M-V single point in our DFT code, with a search for lower electronic states, 2 runs (116 atoms): 52 to 58 s each on one H100.", "HSE06-D3(BJ) single point of a molecule in our DFT code, with a search for lower electronic states (10 atoms): 50 s on 16 vCPUs (Intel Xeon).", "ωB97M-V single point of a molecule in our DFT code, with a search for lower electronic states (10 atoms): 362 s on 16 vCPUs (Intel Xeon).", "r²SCAN+rVV10 single point of the bulk crystal in our DFT code, with a search for lower electronic states (4 atoms): 5 s on 16 vCPUs (AMD EPYC).", "rev-vdW-DF2 single point of the bulk crystal in our DFT code, with a search for lower electronic states (4 atoms): 4 s on 16 vCPUs (AMD EPYC).", "RPBE single point of the bulk crystal in our DFT code, with a search for lower electronic states (4 atoms): 5 s on 16 vCPUs (AMD EPYC).", "HSE06-D3(BJ) single point of the bulk crystal in our DFT code, with a search for lower electronic states (4 atoms): 13 s on one H200.", "ωB97M-V single point of the bulk crystal in our DFT code, with a search for lower electronic states (4 atoms): 16 s on one H200."]}